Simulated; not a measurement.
{"material": "PdSn₄ with Au on 1 of 4 Pd sites and Pb on 8 of 16 Sn sites", "family": "alloyed compounds of solder joints and wire bonds", "design": {"compound": "PdSn4", "pad_additive": "Au", "pad_percent": 10, "solder_additive": "Pb", "solder_percent": 50}, "formula": "Pd3AuSn8Pb8", "started_from": "a measured structure of the plain compound (Solid State Sciences 6, 147, 2004; Crystallography Open Database 1536196)", "space_group_of_that_start": "Ccce", "method": "r²SCAN, at 0 K, with the cell and atoms relaxed and without spin–orbit coupling", "check_against_measurements": {"summary": "For plain compounds the change of volume passed its check against diffraction, where differences between two missed by 1.6 percentage points (root mean square, 106 crystals), or 2.1 for those of Fe and Co (19). So did an additive's effect on it in alloys without Fe or Co, missing by 0.8 in 10 series. The heat was compared with calorimetry on 52 crystals, and on 11 additions, whose effects it missed by 3.7 kJ for each mole of atoms, against a bar of 2.5, and the energy above rivals is unchecked.", "properties": {"change of volume": {"bar": "missed, with an error in an additive's effect of 1.01 percentage points in alloys with Fe or Co, the only ones that missed, against a bar of 1 and 1.7 for predicting no change", "least_change_taken_as_resolved": "2.2 percentage points"}, "heat of reaction": {"bar": "missed, with an error in a change of 11 kJ for each mole of atoms, against a bar of 8 and 27 for predicting no change", "least_change_taken_as_resolved": "11.1 kJ/mol of atoms"}}}, "warnings": "The compound is in the lowest of the ordered structures that were tried, which isn't always the one that is known, and it may form only when hot or under pressure. Most measured compounds of Cu, Ni, Fe and Co give out more heat than is calculated, so a positive heat needn't mean that one doesn't form. The rivals are the elements and a list of binary compounds, calculated in the same way, with no solid solutions or ternary compounds. Phonons aren't tested.", "volume_change_on_forming_from_the_solid_elements_percent": -0.75, "heat_of_formation_kJ_per_mole_of_atoms": -16.27, "energy_above_its_rivals_kJ_per_mole_of_atoms": 4.42, "rivals_lowest_mixture_by_shares_of_the_atoms": {"Pb": 0.4, "AuSn2": 0.15, "PdSn2": 0.45}, "largest_move_of_an_atom_on_relaxing_angstrom": 0.26, "largest_strain_of_the_cells_shape_percent": 0.7, "passes_the_test_of_stability": true, "test_of_stability": "On relaxing, no atom moves by over 0.6 Å and the cell's shape strains by at most 12%. The crystal also lies at most 5 kJ for each mole of atoms above its rivals, or, if the compound without additives already lies above its own rivals, at most 5 kJ more than that.", "volume_cubic_angstrom_per_atom": 26.405, "density_g_per_cm3": 9.822, "structure_before_relaxing": {"cell_angstrom": [[6.8424, 0.0, 0.0], [3.2925, 8.862, 0.0], [3.2925, -1.1399, 8.7883]], "symbols": ["Au", "Pd", "Pb", "Pb", "Pb", "Sn", "Sn", "Sn", "Pb", "Sn", "Pd", "Pd", "Sn", "Pb", "Sn", "Sn", "Sn", "Pb", "Pb", "Pb"], "fractional_positions": [[0.0, 0.25, 0.25], [0.0, 0.25, 0.75], [0.7466, 0.5628, 0.2327], [0.2534, 0.4372, 0.2673], [0.2534, 0.2673, 0.9372], [0.7466, 0.2327, 0.0628], [0.2534, 0.606, 0.9361], [0.7466, 0.894, 0.0639], [0.7466, 0.5639, 0.894], [0.2534, 0.4361, 0.606], [0.0, 0.75, 0.75], [0.0, 0.75, 0.25], [0.7466, 0.0628, 0.7327], [0.2534, 0.9372, 0.7673], [0.2534, 0.7673, 0.4372], [0.7466, 0.7327, 0.5628], [0.2534, 0.106, 0.4361], [0.7466, 0.394, 0.5639], [0.7466, 0.0639, 0.394], [0.2534, 0.9361, 0.106]]}, "structure_after_relaxing": {"cell_angstrom": [[6.8364, 0.0049, -0.0301], [3.2958, 8.8673, -0.0205], [3.2505, -1.1435, 8.7002]], "symbols": ["Au", "Pd", "Pb", "Pb", "Pb", "Sn", "Sn", "Sn", "Pb", "Sn", "Pd", "Pd", "Sn", "Pb", "Sn", "Sn", "Sn", "Pb", "Pb", "Pb"], "fractional_positions": [[-0.00228, 0.24643, 0.25046], [-0.00665, 0.24834, 0.74911], [0.73616, 0.57349, 0.2452], [0.27321, 0.43383, 0.26189], [0.26929, 0.26789, 0.92295], [0.77618, 0.22164, 0.05045], [0.22586, 0.61545, 0.93976], [0.77801, 0.89647, 0.05383], [0.73037, 0.56688, 0.89946], [0.20983, 0.44368, 0.61501], [0.00506, 0.75089, 0.74623], [0.0038, 0.75193, 0.24902], [0.77776, 0.05239, 0.72903], [0.28235, 0.929, 0.75698], [0.23127, 0.7821, 0.44153], [0.78339, 0.72193, 0.55151], [0.21574, 0.11157, 0.44972], [0.7117, 0.40223, 0.57726], [0.72086, 0.05889, 0.40125], [0.27809, 0.92498, 0.10936]]}, "additives_sites": "One ordered arrangement, the lowest that the learned potential PET-MAD found on relaxing candidates. It also gave the starting volume.", "run_times": ["search of arrangements with the learned potential PET-MAD (20 atoms): 155 s on 16 vCPUs (AMD EPYC).", "r²SCAN relaxation of the cell, 2 runs (20 atoms): 440 to 795 s each on 16 vCPUs (AMD EPYC).", "r²SCAN bands in the DFT code (20 atoms): 228 s on 16 vCPUs (Intel Xeon)."]}